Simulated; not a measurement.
{"formula": "Y3Au3Bi4", "space_group": "I-43d", "property": "point defect", "of": {"defect": "Bi vacancy"}, "method": {"name": "r²SCAN+rVV10 supercell at one k-point, searched from several starting structures in PBEsol, corrected for its size, and set against HSE06's band edges", "program": "VASP 6.6.1, with our DFT code for the band edges and the permittivity, and pydefect 0.10.1 for the correction", "known_error": "Seven anion vacancies' levels were 0.6 eV from measured ones on average; formation energies were 0.5 eV off for Schottky and Frenkel pairs, nearly all in halides, and a like calculation of neutral oxygen vacancies was 0.8 eV off."}, "notes": ["Charges from +3 to −3 were calculated, in a supercell of 60 atoms whose images lie 10.1 Å apart. There, at one mean-value k-point, away from Γ, VASP relaxed 16 defect structures with PBEsol, and then, with r²SCAN+rVV10, the best at each charge that the defect held. A relaxation stops, often at its first step in the second functional, once it is predicted to gain under 4 meV more in the first or 8 meV in the second, and that gain is counted. One that runs out of steps may have up to 50 meV left. The size correction (after Kumagai and Oba) uses a static permittivity of 38.", "The remaining notes are on the crystal's structure and ground state.", "Without spin–orbit coupling, the gap in r²SCAN+rVV10 of a compound of Pb, Bi or Po can be far wider than the real one, as it is in PbTe and Bi₂Te₃.", "With spin–orbit coupling a gap in r²SCAN+rVV10 is usually too narrow, so it needn't be nearer the real one than the gap without."], "caution": "Some of these results are doubtful; see the notes after them.", "values": {"host_band_gap_eV": 0.74, "stable_charges": [1, 0, -1], "transition_levels": [{"charges": "+1/0", "above_valence_band_eV": 0.48, "below_conduction_band_eV": 0.27}, {"charges": "0/-1", "above_valence_band_eV": 0.55, "below_conduction_band_eV": 0.19}], "formation_energy_with_fermi_level_at_valence_band_top_eV": {"+3": 1.81, "+1": 1.78, "0": 2.26, "-1": 2.81, "-3": 4.45}, "formation_energy_with_fermi_level_in_mid_gap_eV": 2.16, "growth_for_these_energies": {"favours_the_defect": "most", "chemical_potentials_from_elements_at_0_K_eV": {"Bi": -0.04}, "in_equilibrium_with": ["solid YAu₃ from the Materials Project", "solid YBi from the Materials Project"]}, "opposite_growth": {"chemical_potentials_from_elements_at_0_K_eV": {"Bi": 0.0}, "in_equilibrium_with": ["elemental Bi"], "adds_to_formation_energy_eV": 0.04}, "unpaired_electrons": {"+1": 0, "0": 1, "-1": null}, "capture_of_a_carrier": {"charge_before": 0, "captures": "hole", "zero_phonon_line_eV": 0.48, "relaxation_energy_eV": 0.06, "mean_phonon_energy_meV": null, "huang_rhys_factor": null, "classical_barrier_to_nonradiative_capture_eV": null, "emission_peak_if_radiative_eV": 0.42, "emission_width_at_300_K_eV": 0.13}}, "structure": {"cell": {"a": 10.061}, "sites": [["Y", "12a", 0.375, 0, 0.25], ["Au", "12b", 0.875, 0, 0.25], ["Bi", "16c", 0.0904, 0.0904, 0.0904]], "relaxed_in": "r²SCAN+rVV10", "starting_structure": "a calculated one from the Alexandria database"}, "ground_state": {"method": "r²SCAN+rVV10", "program": "our DFT code", "energy_above_hull_meV_per_atom": 0, "magnetic_order": "none"}, "notes_on_the_results": {"notes": ["Aligned by the mean electrostatic potential, HSE06's valence-band top lies 0.11 eV below r²SCAN+rVV10's, and its conduction-band bottom 0.07 eV above r²SCAN+rVV10's, whose gap is 0.57 eV with the supercell's settings. These values leave out spin–orbit coupling, which narrows the ground state's gap by 0.18 eV. Unless it is said below, a deep level stays put while those edges move, so its depth changes by that edge's shift.", "At a charge of +1, its 3 nearest Au (at first 2.85 Å away) move about 0.15 Å inwards, and its 3 nearest Y (at first 3.41 Å away) move about 0.1 Å outwards. At a charge of 0, with one unpaired electron and 41% of the atoms' spin on four Y, one Au and one Bi, its 3 nearest Au (at first 2.85 Å away) move about 0.15 Å inwards, and its 3 nearest Y (at first 3.41 Å away) move about 0.05 Å outwards. At a charge of −1, its 3 nearest Au (at first 2.85 Å away) move about 0.15 Å inwards, and its 3 nearest Y (at first 3.41 Å away) move about 0.05 Å outwards.", "At a charge of 0 the defect can capture a hole from the valence-band top, which frees 0.48 eV. The atoms then move, by 2.4 amu^½ Å in mass-weighted distance, and give 0.06 eV to phonons, so the emission peaks at 0.42 eV. They relax too little within the cell for the phonons' energy to be told from noise, but by a classical estimate the band is 0.13 eV wide at half its height at 300 K. As it came, that energy is 12 meV, for a Huang–Rhys factor of 4.8, which is only for information. The two states' parabolas cross 0.78 eV up, which is the classical barrier to capture without light. Any error in HSE06's gap passes into these energies. With so little relaxation the barrier can't be told from noise either. In our tests in GaN, this method's emission peaks were 0.15 to 0.9 eV too low.", "The spin isn't settled, since with two unpaired electrons the charge of −1 lies only about 0.09 eV higher than with none. Not every starting structure settled in the search for a distortion that traps an electron at a charge of +3, so a lower state at a charge of +2 may have been missed.", "These further numbers aren't settled. A state at a charge of +2 isn't counted, since a carrier is too loosely held for this method to be trusted on its energy. If it is counted, then by r²SCAN+rVV10's own states, at +3, +2, +1, 0, −1, −2 and −3, (+2/+1) lies 0.02 eV above the valence-band top. A carrier in a wide orbital is counted from its band edge there, and moves with it from r²SCAN to HSE06. The energy of so spread a hole depends on the cell. At its one k-point, the perfect crystal's highest filled level lies 0.14 eV below the valence-band top.", "These numbers aren't settled, and are only for information. With the Fermi level at the valence-band top, the formation energy came out at 3.60 eV at a charge of −2.", "At a charge of +3 and −3, where it isn't stable, the last carriers may be the band's own, which only so small a cell holds near the defect. The charge 0 is stable by only 0.04 eV, which is within this method's error, so it may not be stable at all. Each charge's spin was chosen at a k-point that splits degenerate levels, and in PBEsol unless another came close there, so a higher one may be the true one.", "The remaining notes are on the crystal's structure and ground state.", "The ground state's band edges weren't searched for again with spin–orbit coupling, so its gap with that may be too wide."]}, "run_times": {"this_property": ["Our DFT code, r²SCAN single point, 2 runs (20 atoms): 17 s (3×3×3 k-mesh) and 31 s (5×5×5 k-mesh) on 4 vCPUs (AMD EPYC).", "Our DFT code, r²SCAN single point with band energies, 3 runs (20 atoms, 4×4×4 k-mesh): from 13 s (bands at 20 k-points) to 18 s (bands at 19 k-points) on 16 vCPUs (AMD EPYC), summing to 47 s.", "Our DFT code, r²SCAN single point with band energies (20 atoms, 32 k-points, bands at 4 k-points): 23 s on 4 vCPUs (AMD EPYC).", "Our DFT code, HSE06 single point with band energies (20 atoms, 3×3×3 k-mesh, bands at 3 k-points): 2.8 min on 16 vCPUs (AMD EPYC).", "Our DFT code, r²SCAN DFPT Γ-point phonons, permittivity and Born charges with their ground state (20 atoms, 5×5×5 k-mesh, further k-points of its own for the field's response): 4.3 min on 16 vCPUs (AMD EPYC).", "pydefect, finite-size charge corrections, 23 runs: 2 to 3 s each on 4 vCPUs, summing to 50 s.", "Its runs, timed or not, include those on the perfect crystal, and any on an element, but not those behind its hull of competing phases."]}}